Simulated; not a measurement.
{"material": "amorphous In₅₃Ga₁₈Zn₁₅Sn₁₄ oxide", "nominal_atomic_percent": {"Ga": 7.21, "In": 21.24, "O": 59.92, "Sn": 5.61, "Zn": 6.01}, "how_its_cells_were_made": "The learned potential PET-MAD-S 1.6 cooled 6 melts of about 100 atoms (starting temperature 3100 to 3500 K) at 69 to 76 K/ps, with its pressure corrected to DFT's, to 45% of their starting temperature, and then to 300 K in a few ps. VASP, in r²SCAN+rVV10 without spin, then relaxed each glass's atoms and volume at 0 K. Springs kept the hot anions from pairing. So fast a quench leaves more disorder than a real glass has, and the composition may really crystallise or unmix.", "cell": "Number 3 of 6. One cell's values scatter about the glass's.", "atoms_in_the_cell": {"Ga": 7, "In": 21, "O": 60, "Sn": 6, "Zn": 6}, "structure": {"method": "A learned potential's quench, last relaxed in r²SCAN+rVV10 by our DFT code.", "cubic_cell_side_angstrom": 10.753, "positions_angstrom": {"Ga": [[1.77, 7.02, 2.56], [10.61, 9.18, 2.02], [10.01, 8.71, 9.76], [7.18, 7.57, 0.0], [4.06, 6.25, 0.59], [9.51, 6.34, 8.42], [10.65, 10.37, 7.27]], "In": [[2.44, 9.69, 0.95], [5.3, 3.15, 5.35], [7.21, 4.68, 7.82], [9.56, 5.34, 2.24], [8.9, 3.61, 10.44], [9.07, 3.43, 5.06], [1.35, 4.78, 5.13], [2.69, 2.05, 0.24], [0.26, 2.83, 8.06], [0.3, 1.9, 2.88], [6.54, 5.38, 2.99], [4.99, 10.03, 5.73], [3.13, 4.09, 2.68], [2.59, 1.59, 5.81], [7.45, 8.57, 2.94], [5.76, 3.25, 0.47], [9.51, 6.93, 4.98], [1.23, 5.63, 10.19], [8.42, 10.7, 4.78], [7.74, 1.26, 7.74], [4.82, 7.46, 8.59]], "O": [[5.39, 5.16, 4.79], [6.59, 1.32, 1.26], [5.65, 6.63, 10.44], [0.9, 2.19, 9.96], [6.54, 9.03, 1.03], [6.34, 0.94, 9.19], [6.93, 10.42, 6.53], [10.64, 6.92, 3.11], [4.1, 3.08, 9.75], [0.88, 9.14, 6.23], [5.55, 7.95, 6.47], [3.83, 0.24, 7.2], [0.44, 10.14, 9.14], [3.29, 6.0, 9.64], [4.86, 4.96, 1.69], [2.91, 3.44, 4.7], [7.34, 3.04, 6.46], [5.32, 5.47, 7.82], [2.18, 5.64, 1.33], [7.74, 4.1, 1.63], [4.24, 2.42, 1.74], [1.54, 8.85, 2.83], [6.99, 3.77, 9.67], [4.48, 1.15, 4.77], [9.07, 1.73, 3.85], [3.47, 8.7, 5.03], [3.41, 7.84, 1.26], [8.21, 8.49, 5.15], [9.39, 0.71, 6.46], [2.73, 6.08, 3.87], [1.34, 0.77, 4.33], [3.19, 0.18, 10.22], [6.49, 10.34, 3.8], [3.04, 6.11, 6.59], [1.65, 4.39, 8.44], [0.66, 0.15, 1.4], [6.6, 8.54, 8.95], [6.32, 2.74, 3.59], [9.22, 9.68, 3.01], [4.11, 2.92, 7.07], [0.43, 8.31, 0.49], [8.81, 7.22, 9.92], [2.98, 8.46, 8.32], [8.37, 5.3, 4.26], [9.55, 2.11, 1.11], [5.61, 7.42, 3.46], [1.68, 2.93, 1.79], [8.2, 6.52, 7.09], [9.33, 8.99, 7.85], [9.27, 1.87, 9.04], [1.27, 1.05, 7.35], [4.0, 10.38, 2.3], [7.86, 6.81, 1.86], [9.34, 4.52, 8.45], [0.08, 3.43, 6.13], [8.95, 10.07, 10.64], [0.35, 6.35, 6.1], [0.44, 7.07, 8.75], [10.26, 5.02, 0.33], [10.68, 4.03, 3.57]], "Sn": [[4.36, 6.86, 5.07], [1.67, 7.52, 7.15], [10.32, 0.8, 10.51], [3.63, 4.48, 8.26], [7.49, 8.51, 7.15], [5.28, 1.05, 2.86]], "Zn": [[6.98, 10.61, 10.67], [4.87, 8.7, 2.18], [1.86, 9.7, 4.53], [2.44, 10.4, 8.48], [7.97, 2.24, 2.33], [4.64, 1.42, 8.53]]}}, "density": {"method": "The volume that VASP's r²SCAN+rVV10 gave after the learned potential's quench.", "known_error": "It was 4% from the measured density (root mean square) in 45 oxide glasses and dense films.", "g_per_cm3": 6.63}, "thermal_conductivity": {"method": "Calculated by the harmonic theory of Allen and Feldman, in r²SCAN+rVV10 without spin, by our plane-wave PAW DFT code. That relaxed the cell's atoms again at its volume, to 0.003 eV/Å, and found its force constants by perturbation theory, at 500 eV and Γ. They were interpolated to 4×4×4 wavevectors, with the long-ranged forces of the Born charges. A mode's diffusivity sums its couplings to the others by the heat flux, and we gave that sum's delta function a Gaussian's standard deviation of 1 meV, which is four spacings of the lower half of the modes. The modes have Bose–Einstein statistics, and the structure is frozen at every temperature. Anharmonicity, the long free paths of sound waves, any electrons' heat and a film's interfaces are left out.", "known_error": "It usually reads low, and it failed its check on films. For about 55 bulk oxide glasses at room temperature, it gave a median 0.8 of the measured value, and 0.65 to 1.1 for eight in ten. About a quarter of those were measured as diffusivities, which we multiplied by our own heat capacities. For 19 oxide and nitride films the median was 0.8 too, but that range was 0.5 to 1.6, and it predicted the changes between one laboratory's films no better than assuming none. In–Zn and In–Ga–Zn oxides read 0.45 to 0.75, and no oxide of Hf or Zr could be checked. Other temperatures are nearly unchecked, and the cold values can be much lower still, as Si₃N₄'s was at 100 K.", "cautions": ["Some of these results are doubtful; see the notes after them."], "at_300_k_w_per_m_k": 0.847, "along_x_y_and_z_at_300_k_w_per_m_k": [0.895, 0.823, 0.822], "by_temperature_w_per_m_k": {"100 K": 0.469, "150 K": 0.62, "200 K": 0.725, "250 K": 0.797, "300 K": 0.847, "400 K": 0.907, "500 K": 0.939, "600 K": 0.958}, "notes_on_the_results": {"cautions": ["In this cell, the Bragg reflections are near or over our limit for a glass, so there may be some crystalline order."]}}, "dielectric_response": {"method": "Perturbation theory in r²SCAN+rVV10 by our DFT code, on a shifted 2×2×2 mesh, with the ions' part from the harmonic modes at Γ. One soft mode can dominate that part in a cell.", "known_error": "These weren't themselves checked against measurements. In 356 oxide cells both constants were a median 2% above those of a method in VASP, whose static constant erred by about 25% against measured oxides. That one was 1.6 to 1.8 times too high for five of nine films with much La or Zr, and only 0.4 to 0.6 of the four highest measured constants, those of Nb₂O₅, SrTa₂O₆, LaLuO₃ and a bismuth borate.", "electronic_dielectric_constant": 4.38, "static_dielectric_constant": 16.0, "mean_born_charges_e": {"Ga": 3.06, "In": 3.3, "O": -2.13, "Sn": 4.04, "Zn": 2.19}}, "run_times": ["r²SCAN+rVV10 relaxation, perturbation theory with a field and Allen–Feldman sums in our DFT code (100 atoms): 695 s on 16 vCPUs (AMD EPYC)."]}